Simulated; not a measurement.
{"formula": "CaEu3Nb2O9", "space_group": "P-3m1", "property": "relaxed structure and formation energy", "method": {"name": "r²SCAN", "program": "dft", "known_error": "On oxides and halides in our tests, it missed measured formation enthalpies by 0.07 eV per atom and volumes by 1% on average. Its competing phases and elements may have used any of our builds. Put on one zero, their energies agreed within 0.13 meV per atom in nine of ten, but about one magnetic run in fifty ended in another state."}, "notes": ["The hull is built from a list of measured and predicted phases of these elements, in the same method. Most of those were relaxed by a learned potential and then loosely by DFT, which in a few left the potential's cell as it was.", "In our tests the cohesive energies of 22 transition metals missed by 0.4 eV per atom on average, and a compound carries its elements' errors in proportion.", "A label such as Eu1 counts that element's sites, in the structure's order.", "Our list of phases has no other structure of this formula, so none was compared.", "r²SCAN can make the volume of a compound of divalent Eu 5% too small.", "r²SCAN can choose the wrong magnetic order, or give one to a crystal that really has none."], "caution": "Some of these results are doubtful; see the notes after them.", "values": {"formation_energy_eV_per_atom": -3.141, "energy_above_hull_meV_per_atom": 66, "cohesive_energy_eV_per_atom": 6.28, "band_gap_eV": 0.16, "gap_is_direct": true, "least_direct_gap_eV": 0.16, "density_g_per_cm3": 6.43, "volume_Å3_per_atom": 14.22, "magnetic_order": "ferromagnetic", "kind_of_order_is_decided_in_this_method": false, "net_moment_μB_per_formula_unit": 21.0, "dimensions_of_bonding": 3, "is_polar": false, "nearest_neighbours_Å": {"Nb–O": 1.88, "Ca–O": 2.24, "Eu–O": 2.62}, "neighbours": {"Ca": "6 O at 2.24 Å [CaO₆ octahedron, angles 81 to 99°]", "Eu1": "12 O (6 at 2.80 and 6 at 2.87 Å) [EuO₁₂ cuboctahedron]", "Eu2": "9 O (3 at 2.62 and 6 at 2.88 Å)", "Nb": "6 O (3 at 1.88 and 3 at 2.12 Å) [NbO₆ octahedron, uneven bonds, angles 85 to 98°]", "O1": "2 Nb at 2.12 Å (180° apart) and 4 Eu (2 at 2.62 and 2 at 2.87 Å)", "O2": "1 Nb at 1.88 Å, 1 Ca at 2.24 Å and 3 Eu (1 at 2.80 and 2 at 2.88 Å)"}, "shortest_distances_of_other_pairs_Å": {"Eu–Nb": 3.35, "Ca–Eu": 3.73, "Eu–Eu": 3.89}, "lowest_mixture_of_other_formulas": [{"formula": "Eu3NbO6", "space_group": "P2_1/c", "share_of_atoms": 0.571, "formation_energy_eV_per_atom": -3.247, "structure_is_from": "the Materials Project"}, {"formula": "Ca4Nb2O9", "space_group": "P2_1/c", "share_of_atoms": 0.204, "formation_energy_eV_per_atom": -3.243, "structure_is_from": "the Materials Project"}, {"formula": "Eu7Nb6O21", "space_group": "R-3", "share_of_atoms": 0.139, "formation_energy_eV_per_atom": -3.163, "structure_is_by_analogy": true}, {"formula": "CaNb2O4", "space_group": "Pbcm", "share_of_atoms": 0.086, "formation_energy_eV_per_atom": -2.928, "structure_is_from": "the Materials Project"}], "energy_above_that_mixture_meV_per_atom": 66}, "structure": {"cell": {"a": 5.745, "c": 7.462}, "sites": [["Ca", "1a", 0, 0, 0], ["Eu", "1b", 0, 0, 0.5], ["Eu", "2d", "1/3", "2/3", 0.228], ["Nb", "2d", "1/3", "2/3", 0.6772], ["O", "3f", 0.5, 0, 0.5], ["O", "6i", 0.1686, 0.8314, 0.8009]], "relaxed_in": "r²SCAN", "before_relaxation": {"source": "a guess, made by putting other elements into another crystal's structure, and relaxing or resizing it with learned potentials", "space_group": "P-3m1", "cell": {"a": 5.797, "c": 7.389}, "sites": [["Ca", "1a", 0, 0, 0], ["Eu", "1b", 0, 0, 0.5], ["Eu", "2d", "1/3", "2/3", 0.2236], ["Nb", "2d", "1/3", "2/3", 0.6772], ["O", "3f", 0.5, 0, 0.5], ["O", "6i", 0.1679, 0.8321, 0.8032]]}}, "notes_on_the_results": {"notes": ["DFT reaches this structure both by itself and after a learned potential has taken the relaxation's first steps. No distortion of lower symmetry was looked for, except any that an order of spins or orbitals brings, so the crystal may be unstable against one.", "Through its 6 O, Ca shares faces with 2 Eu, edges with 6 Eu, and corners with 6 Nb. Through its 12 O, Eu1 shares faces with 2 Ca, 6 Eu and 6 Nb, and corners with 6 Eu. Through its 9 O, Eu2 shares faces with 3 Eu and 4 Nb, edges with 3 Ca, and corners with 9 Eu. Through its 6 O, Nb shares faces with 7 Eu, and corners with 3 Ca and 3 Nb (Nb–O–Nb 180°).", "The formation energy is relative to fcc Ca, distorted bcc Eu (antiferromagnetic in r²SCAN), bcc Nb and O₂ molecules.", "The relaxed crystal is itself among the listed phases, one built by analogy with a form of Ba₃CaNb₂O₉.", "Going by its formulas, the lowest mixture of competing phases holds more trivalent Eu than the crystal does. r²SCAN binds that ion too weakly, and so puts the crystal too low against that mixture.", "The magnetic order is undecided, since the lowest states are too close to rank with confidence.", "The band gap is direct, at Γ. Both edges of the gap belong to the majority spin. The valence bands are as high at M, to within 0.01 eV. r²SCAN puts europium's filled 4f states too high, so the real gap may be much wider than r²SCAN's."]}, "run_times": {"relaxation_and_ground_state": ["The learned potential PET-OMat, first guess at the structure, which DFT may not use (15 atoms): 12 s on 4 vCPUs (AMD EPYC).", "r²SCAN single point, 6 runs (15 atoms, spin-polarised): from 13 s (48 k-points) to 21 s (100 k-points, light settings) on 4 vCPUs (Intel Xeon), summing to 1.8 min.", "r²SCAN single point, 14 runs (spin-polarised): from 13 s to 60 s (both of those: 30 atoms, 72 k-points, light settings) on 16 vCPUs, summing to 6.0 min.", "r²SCAN relaxation, 2 runs (15 atoms, 100 k-points, spin-polarised): 12 s (5 steps) and 14 s (6 steps) on 16 vCPUs (Intel Xeon).", "r²SCAN single point with band energies, 2 runs (15 atoms, 288 k-points, spin-polarised): 19 s (bands at 24 k-points) and 31 s (bands at 103 k-points) on 16 vCPUs (Intel Xeon).", "Together these used 2.1 vCPU-hours."]}}